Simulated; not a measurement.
{"formula": "Ti4SnO10", "space_group": "P-1", "property": "Seebeck coefficient against doping and temperature", "of": {"carriers": "electrons"}, "method": {"name": "Boltzmann equation at a constant relaxation time, on HSE06's bands with spin–orbit coupling, as our own script fitted them to its levels and r²SCAN's", "program": "The DFT code and BoltzTraP2 26.3.1", "known_error": "In our only tests with gaps over 1 eV in r²SCAN, on three oxides and TiCoSb, whose gaps reach 2.2 eV, it fell short of all 14 measured coefficients, typically by a third. Our checks add no k-points between the lines that a note describes, so a value can occasionally be off by several times what they show, above all where many bands cross near an edge, as in a supercell."}, "notes": ["Each mass is that of one parabolic band with as many electrons and the same conductivity or Seebeck coefficient.", "The values without an axis are for grains of all orientations side by side. In so low a symmetry the axes are the conductivity's principal ones, which are found anew at each doping and temperature.", "While one sign of carrier conducts, the coefficient depends on how the relaxation time changes with energy, and not on its length. The second set of values has scattering in proportion to the density of states, which in doped crystals missed measurements by more, nearly always falling short, and sometimes had the wrong sign.", "Doping only moves the Fermi level in the static crystal's bands, which is crude at 10²¹ per cm³. Phonon drag and polarons are left out, and whether the crystal can be so doped or so heated isn't calculated.", "The remaining notes are on the crystal's structure and ground state.", "The gap in r²SCAN is typically 20 to 30% too narrow, by our tests."], "caution": "Some of these results are doubtful; see the notes after them.", "structure": {"cell": {"a": 4.641, "b": 5.525, "c": 12.885, "alpha": 101.91, "beta": 90.05, "gamma": 90.03}, "sites": [["Ti", "1a", 0, 0, 0], ["Ti", "1e", 0.5, 0.5, 0], ["Ti", "2i", 0.0006, 0.5774, 0.4009], ["Ti", "2i", 0.4835, 0.9136, 0.5986], ["Ti", "2i", 0.4972, 0.2968, 0.1996], ["Sn", "2i", 0.0023, 0.7988, 0.2011], ["O", "2i", 0.1949, 0.3458, 0.4625], ["O", "2i", 0.1959, 0.1449, 0.6542], ["O", "2i", 0.2004, 0.5324, 0.265], ["O", "2i", 0.1998, 0.7443, 0.0555], ["O", "2i", 0.1988, 0.9362, 0.8642], ["O", "2i", 0.3018, 0.2481, 0.0624], ["O", "2i", 0.2985, 0.6488, 0.6614], ["O", "2i", 0.3084, 0.8442, 0.4604], ["O", "2i", 0.3179, 0.0449, 0.2625], ["O", "2i", 0.3171, 0.4443, 0.8607]], "relaxed_in": "r²SCAN", "starting_structure": "a calculated one from the Materials Project"}, "values": {"net_doping_per_cm3": [1e+18, 1e+19, 1e+20, 1e+21], "seebeck_coefficient_microvolt_per_K": {"300 K": [-563, -366, -185, -76], "600 K": [-685, -487, -295, -138], "900 K": [-758, -560, -364, -186]}, "seebeck_coefficient_with_scattering_by_density_of_states_microvolt_per_K": {"300 K": [-494, -298, -119, -14], "600 K": [-595, -397, -205, -51], "900 K": [-662, -464, -268, -94]}, "seebeck_coefficient_by_axis_microvolt_per_K": {"best conducting": {"300 K": [-568, -371, -189, -71], "600 K": [-680, -482, -290, -127], "900 K": [-744, -546, -350, -169]}, "second": {"300 K": [-550, -353, -175, -79], "600 K": [-680, -482, -292, -136], "900 K": [-758, -560, -365, -193]}, "third": {"300 K": [-568, -371, -190, -98], "600 K": [-722, -524, -335, -197], "900 K": [-814, -616, -420, -237]}}, "conductivity_over_relaxation_time_1e18_per_ohm_m_s": {"300 K": [0.02, 0.2, 1.9, 14], "600 K": [0.016, 0.15, 1.5, 12], "900 K": [0.012, 0.12, 1.2, 10]}, "conductivity_over_relaxation_time_by_axis_1e18_per_ohm_m_s": {"best conducting": {"300 K": [0.037, 0.37, 3.6, 27], "600 K": [0.029, 0.29, 2.8, 23], "900 K": [0.022, 0.22, 2.1, 18]}, "second": {"300 K": [0.017, 0.16, 1.5, 11], "600 K": [0.012, 0.12, 1.2, 9.4], "900 K": [0.0093, 0.093, 0.91, 7.9]}, "third": {"300 K": [0.0058, 0.058, 0.56, 4.1], "600 K": [0.0052, 0.052, 0.51, 4.9], "900 K": [0.0051, 0.051, 0.51, 5.1]}}, "fermi_level_above_the_conduction_band_bottom_eV": {"300 K": [-0.1, -0.04, 0.03, 0.16], "600 K": [-0.27, -0.16, -0.03, 0.13], "900 K": [-0.48, -0.3, -0.12, 0.08]}, "conductivity_mass_in_electron_masses": {"300 K": [1.4, 1.4, 1.5, 2.0], "600 K": [1.8, 1.8, 1.9, 2.3], "900 K": [2.3, 2.3, 2.4, 2.7]}, "seebeck_mass_in_electron_masses": {"300 K": [1.7, 1.7, 1.8, 2.6], "600 K": [2.2, 2.2, 2.3, 2.7], "900 K": [2.6, 2.6, 2.6, 2.8]}, "highest_power_factor_over_relaxation_time_1e10_W_per_m_K2_s": {"300 K": 8.2, "600 K": 24, "900 K": 36}, "doping_at_that_power_factor_per_cm3": {"300 K": 9e+20, "600 K": 1e+21, "900 K": 1e+21}, "seebeck_coefficient_at_that_power_factor_microvolt_per_K": {"300 K": -81, "600 K": -138, "900 K": -186}, "with_a_coefficient_of_at_least_100_microvolt_per_K": {"highest_power_factor_over_relaxation_time_1e10_W_per_m_K2_s": {"300 K": 7.8}, "doping_at_that_power_factor_per_cm3": {"300 K": 5e+20}, "seebeck_coefficient_at_that_power_factor_microvolt_per_K": {"300 K": -101}}, "gap_of_these_bands_eV": 3.45}, "ground_state": {"method": "r²SCAN", "program": "dft", "energy_above_hull_meV_per_atom": 30, "magnetic_order": "none"}, "notes_on_the_results": {"notes": ["The bands are r²SCAN's, corrected by a fit to HSE06's own levels at 37 k-points. Near the edges the fit misses a point that is left out of it by about 4 meV, on average.", "The bands have a gap of 3.45 eV, against a gap of 2.29 eV in r²SCAN with spin–orbit coupling.", "The sums count the calculated bands' states within 1.2 eV of the band edges, with BoltzTraP2's limit on the Fermi function's argument (fd._FD_XMAX) set to 60. For the second set, our script finds the mean squared velocity at each energy in bins of 0.005 meV, on up to eight randomly shifted k-meshes.", "BoltzTraP2 interpolated the bands from 1,234 k-points that symmetry leaves distinct, and misses further points near the edges by about 1 meV. The crystal's lattice planes lie up to 12.6 Å apart, so each k-point near a band edge was put on a line of 16 across the zone, at right angles to those planes. As a check, the sums were repeated with lines of half as many, and with a Fourier series that is smoother from one line to the next, each time with other random shifts. That changes the given tables of Seebeck coefficients and conductivities by 3% or less, with a coefficient's size taken as at least 86 μV/K and at most 500.", "The highest power factor is sought among the dopings of 10¹⁷ to 10²¹ per cm³ that give the coefficient the carriers' own sign, and leave the Fermi level within 0.5 eV of the gap. At 600 and 900 K it is still rising at one of those limits. At 300 K its coefficient is under 100 μV/K in size, so the carriers' own conduction of heat would leave a poor thermoelectric."]}, "run_times": {"this_property": ["r²SCAN+SOC single point with band energies, 7 runs (30 atoms, 32 k-points): from 26 s (bands at 7 k-points) to 68 s (bands at 35 k-points) on 16 vCPUs (AMD EPYC), summing to 6.2 min.", "Gaussian-process model of a hybrid's correction to the bands, 3 runs: 2 to 3 s each on 4 vCPUs (AMD EPYC), summing to 7 s.", "HSE06+SOC single point with band energies, 5 runs (30 atoms, 12 k-points, bands at 6 k-points, light settings): 93 s to 1.8 min each on 32 vCPUs (AMD EPYC), summing to 8.2 min.", "r²SCAN+SOC single point with band energies, 18 runs (30 atoms, 32 k-points, bands at 57 k-points): 52 s to 6.8 min each on 16 vCPUs (Intel Xeon), summing to 41 min.", "BoltzTraP2, band interpolation and Boltzmann transport, 3 runs (30 atoms): from 27 s (25 bands, 618 irreducible k-points) to 67 s (26 bands, 1,234 irreducible k-points) on 4 vCPUs (AMD EPYC), summing to 2.5 min.", "Together these used 17 vCPU-hours."]}}